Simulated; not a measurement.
{"formula": "TcO2", "space_group": "P2_1/c", "property": "refractive index and optical absorption", "method": {"name": "r²SCAN by independent particles, moved to HSE06's gap, without excitons, local fields, phonons or spin–orbit coupling", "program": "dft", "known_error": "We have no test on magnets, and in our tests on 54 other crystals with direct gaps over 1.2 eV, it missed the refractive index measured below the gap by 3% on average."}, "notes": ["The onsets share the error of HSE06's gap. In our one test on a magnet of a 4d or 5d metal HSE06's gap was about 2 eV wider than the measured one, and in 44 magnetic insulators of 3d metals it missed by 0.7 eV on average.", "The remaining notes are on the crystal's structure and ground state.", "r²SCAN can choose the wrong magnetic order, or give one to a crystal that really has none."], "caution": "Some of these results are doubtful; see the notes after them.", "values": {"refractive_index_at_long_wavelengths": 3.23, "electronic_permittivity": 10.5, "refractive_index_at_589_nm": 3.92, "refractive_index_at_589_nm_by_polarisation": {"at 23° from c": 3.76, "along b": 3.92, "at 51° from a": 4.09}, "birefringence_at_long_wavelengths": 0.249, "birefringence_at_589_nm": 0.336, "abbe_number": null, "onset_of_direct_absorption_at_1_per_μm_eV": 1.83, "onset_above_band_gap_eV": 0.05, "onset_of_direct_absorption_at_10_per_μm_eV": 1.9, "direct_absorption_at_589_nm_per_μm": 16, "efficiency_of_an_ideal_solar_cell_0.5_μm_thick_by_direct_absorption_percent": 25.8}, "structure": {"cell": {"a": 5.508, "b": 4.804, "c": 5.533, "beta": 117.84}, "sites": [["Tc", "4e", 0.2375, 0.0079, 0.2208], ["O", "4e", 0.1139, 0.7015, 0.3791], ["O", "4e", 0.3938, 0.1839, 0.5944]], "relaxed_in": "r²SCAN", "starting_structure": "a calculated one from the Materials Project"}, "ground_state": {"method": "r²SCAN", "program": "dft", "energy_above_hull_meV_per_atom": 0, "magnetic_order": "antiferromagnetic"}, "notes_on_the_results": {"notes": ["Every transition is moved up by 1.28 eV, which makes the least direct gap 1.83 eV, as in HSE06. The band gap in HSE06 is 1.78 eV, and without phonons nothing is absorbed between the two.", "The transition across r²SCAN's least direct gap is weak: its Kane energy 2|p|²/m is 0.06 eV, as a mean over polarisations. The first transition at that point whose mean Kane energy is 1 eV or more lies 2.57 eV higher. But absorption is strong just above that gap, so the transition across the least direct gap doesn't describe the edge.", "The polarisations' onsets lie close together: their spread, from where one reaches 1 per μm to where all do, is 0.05 eV.", "Up to 9 eV, the mean ε₂, smoothed, has peaks of 12 at 2.9 eV, 13 at 4.4 eV and 7.2 at 6.1 eV.", "Light of 589 nm lies above the direct gap, so the index there is the real part of a complex one, which we haven't tested and which can change fast with the wavelength. The mean index doesn't rise from 656 nm to 486, where it is 4.19 and 3.91, so it has no Abbe number.", "Sunlight (AM1.5G) offers 20.2 mA/cm² above the band gap of 1.78 eV, of which a film 500 nm thick on a mirror, with no reflection at its front, absorbs 18.9. With only the radiative loss of a perfect absorber with that gap, a film's efficiency would be 25.8%. That is as uncertain as the absorption near the edge.", "The shift exceeds the gap that it corrects, so the strength of the absorption near the edge is uncertain. Where that absorption is strong, the index is uncertain too, even at long wavelengths. In a magnet one shift for all transitions is crude, and those within an ion's own shell, which colour many such crystals, are missing.", "HSE06 can hold up moments and open a false gap in a compound of a 4d or 5d metal that is really a metal, as many ruthenates and molybdates are.", "The remaining notes are on the crystal's structure and ground state.", "Without a U, the gap in r²SCAN of a compound with moments on an open d shell can be several times too narrow."]}, "run_times": {"this_property": ["HSE06 single point with band energies (24 atoms, 32 k-points, bands at 7 k-points, spin-polarised): 83 s on 16 vCPUs (AMD EPYC).", "r²SCAN single point with independent-particle optics, 2 runs (24 atoms, 150 k-points, spin-polarised): 59 s (1 k-point for the optics, 70 empty bands) and 13 min (102 empty bands) on 16 vCPUs (AMD EPYC).", "Together these used 4.1 vCPU-hours."]}}